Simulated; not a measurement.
{"formula": "LuCo3", "space_group": "R-3m", "property": "the formation energy and the cohesive energy", "method": {"name": "the RPA on formation and cohesion, starting from the crystal as relaxed in r²SCAN", "program": "VASP 6.6.1", "as_run": ["VASP calculated the energy by the RPA, with exact exchange, on r²SCAN's orbitals, for the structure that r²SCAN relaxed, and moved no atom."], "by_quantity": ["formation energy: RPA; from ferromagnetic hcp Co", "cohesive energy: RPA"], "in_general": "Exact exchange plus correlation in the random-phase approximation (RPA), on r²SCAN's orbitals, for the relaxed crystal, its elements and most free atoms, without vibrations. It takes metals and magnets. In our tests it missed 41 measured formation enthalpies by 0.05 eV per atom on average, and r²SCAN by 0.07. Twelve light insulators' cohesive energies were 0.1 to 0.4 eV per atom below the measurements in Goldzak et al. (2022). VASP gives the exchange and correlation energies. In a second check, our DFT code repeats them for the crystal and most elements, but no free atom. Our own scripts combine and extrapolate runs with several cutoffs, k-meshes, boxes and frozen cores.", "caveats": ["In our two tests on magnetic alloys the RPA was no surer than r²SCAN: both came within 0.02 eV per atom of CoPt's measured formation enthalpy, and bound FePt about 0.1 too strongly.", "The error is judged from the changes with the k-mesh and from tests against a second program. The cohesive energy's error also has an allowance for the free atoms, which is largest, and partly a guess, for an open d shell. Both errors leave out the RPA's own error.", "The RPA's orbitals, r²SCAN's and not PBEsol's, were chosen here partly because they matched measured energies and volumes slightly better, in tests that may have included this crystal."]}, "notes": ["VASP calculated the energy by the RPA, with exact exchange, on r²SCAN's orbitals, for the structure that r²SCAN relaxed, and moved no atom.", "In our two tests on magnetic alloys the RPA was no surer than r²SCAN: both came within 0.02 eV per atom of CoPt's measured formation enthalpy, and bound FePt about 0.1 too strongly.", "The energy of LuCo₃ is raised by an estimated 0.06 eV per atom, in step with its pure elements' when their magnetism is taken from PBEsol's orbitals, which give truer moments.", "Each code has its own such shift, which cancels in a formation energy as far as the atoms keep their elements' moments.", "The error is judged from the changes with the k-mesh and from tests against a second program. The cohesive energy's error also has an allowance for the free atoms, which is largest, and partly a guess, for an open d shell. Both errors leave out the RPA's own error. The calculations went as far as 64 k-points for LuCo₃, with reduced cutoffs on the finest mesh."], "caution": "Some of these results are doubtful; see the notes after them.", "values": {"formation_energy_by_the_RPA_in_eV_per_atom": "-0.16 (from ferromagnetic hcp Co)", "cohesive_energy_by_the_RPA_in_eV_per_atom": 4.34}, "structure": {"cell": {"a": 4.969, "c": 23.593}, "sites": [["Lu", "3a", 0, 0, 0], ["Lu", "6c", 0, 0, 0.1416], ["Co", "3b", 0, 0, 0.5], ["Co", "6c", 0, 0, 0.3307], ["Co", "18h", 0.1678, 0.8322, 0.251]], "relaxed_in": "r²SCAN", "starting_structure": "a calculated one from the Materials Project"}, "notes_on_the_results": {"notes": ["Formation energy by the RPA: −0.16 ± 0.12 eV per atom, from hcp Lu (space group P6_3/mmc) and ferromagnetic hcp Co (space group P6_3/mmc), whose energies were found beforehand. VASP has no atomic dataset made for the empty states of Lu, and the error has a rough allowance for that. In our tests VASP's RPA bound LuS 0.27 eV per atom more weakly than is measured, where r²SCAN missed by 0.09, and it bound LuN and LuH₂ 0.13 and 0.08 more weakly than our DFT code's did. r²SCAN makes the moments of metallic Co too large, so the magnetic part of its energy is the RPA's on PBEsol's orbitals, which in VASP raises the metal's energy by 0.09 eV for each Co atom. Solid Lu and Co are as r²SCAN+rVV10 relaxed them.", "r²SCAN itself gives a formation energy of −0.159 eV per atom, from ferromagnetic fcc Co (space group Fm-3m, lower in r²SCAN than its usual form).", "Cohesive energy by the RPA: 4.34 ± 0.47 eV per atom, from free atoms, without zero-point motion. For comparison, it gives 4.1 ± 0.5 for hcp Lu and 4.2 ± 0.6 for ferromagnetic hcp Co, in eV per atom.", "r²SCAN itself gives a cohesive energy of 4.79 eV per atom. On the same structure as the RPA, exact exchange alone gives −4.7 eV per atom, so that without correlation the crystal wouldn't be bound. All of these leave out spin–orbit coupling, which lowers a free atom of Lu, whose shell is open. That alone would make a measured cohesive energy lower.", "LuCo₃ was run with spin, in the magnetic order that it was relaxed in, and r²SCAN's orbitals give it up to 1.8 μB on an atom."], "on_the_method": {"caveats": ["VASP has no atomic dataset made for the empty states of Lu, and the error has a rough allowance for that. In our tests VASP's RPA bound LuS 0.27 eV per atom more weakly than is measured, where r²SCAN missed by 0.09, and it bound LuN and LuH₂ 0.13 and 0.08 more weakly than our DFT code's did."], "uncertainty_of_the_calculation": {"formation energy": "0.12 eV per atom", "cohesive energy": "0.47 eV per atom"}}}, "run_times": {"this_calculation": ["Choice of k-meshes: 1 s on 4 vCPUs (AMD EPYC).", "VASP, r²SCAN ground state, 2 runs (12 atoms, spin-polarised): 91 s (2×2×2 k-mesh) and 44 min (864 k-points) on 16 vCPUs (AMD EPYC).", "VASP, RPA@r²SCAN total energy with its ground state (12 atoms, 2×2×2 k-mesh, 540 eV cutoff, all bands, 360 eV response cutoff, spin-polarised): 8.2 h on 32 vCPUs (AMD EPYC).", "VASP, RPA@r²SCAN total energy at reduced cutoffs with its ground state, 3 runs (12 atoms, 400 eV cutoff, bands to 220 eV, 150 eV response cutoff, spin-polarised): from 17 min (2×2×2 k-mesh) to 5.4 h (4×4×4 k-mesh) on 32 vCPUs, summing to 6.6 h.", "Together these used 484 vCPU-hours."]}}